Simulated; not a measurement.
{"formula": "CaYO(BO3)", "space_group": "Pnma", "property": "electric field gradients and quadrupole couplings", "method": {"name": "r²SCAN", "program": "dft", "known_error": "In our tests on 74 crystals, 83 quadrupole couplings of various elements lay typically 10% from the measured ones, and within 25% four times in five, though small ones can be far off."}, "notes": ["The gradients are for atoms at rest. Vzz is the tensor's principal value of largest size. A coupling is the size of eQVzz/h, for the isotope's tabulated quadrupole moment Q (Stone, IAEA, INDC(NDS)-0833, 2021). A site's number counts its element's sites in the structure's order.", "The remaining notes are on the crystal's structure and ground state.", "The gap in r²SCAN is typically 20 to 30% too narrow, by our tests."], "caution": "Some of these results are doubtful; see the notes after them.", "structure": {"cell": {"a": 10.445, "b": 3.58, "c": 9.599}, "sites": [["Ca", "4c", 0.0834, 0.25, 0.1698], ["Y", "4c", 0.1126, 0.25, 0.5875], ["B", "4c", 0.1997, 0.25, 0.8685], ["O", "4c", 0.0065, 0.25, 0.3856], ["O", "4c", 0.0676, 0.25, 0.8511], ["O", "4c", 0.2511, 0.25, 0.0006], ["O", "4c", 0.2761, 0.25, 0.7502]], "relaxed_in": "r²SCAN", "starting_structure": "a calculated one from the Materials Project"}, "values": {"sites": {"Ca": {"Vzz_1e21_V_per_m2": -3.78, "asymmetry": 0.3, "isotope": "43Ca", "quadrupole_coupling_size_MHz": 3.73, "highest_NQR_line_MHz": 0.793}, "Y": {"Vzz_1e21_V_per_m2": 9.88, "asymmetry": 0.24}, "B": {"Vzz_1e21_V_per_m2": 2.73, "asymmetry": 0.01, "Vzz_axis": "along b", "isotope": "11B", "quadrupole_coupling_size_MHz": 2.68, "highest_NQR_line_MHz": 1.34}, "O1": {"Vzz_1e21_V_per_m2": 1.01, "asymmetry": 0.59, "isotope": "17O", "quadrupole_coupling_size_MHz": 0.626, "highest_NQR_line_MHz": 0.177}, "O2": {"Vzz_1e21_V_per_m2": 4.77, "asymmetry": 0.81, "isotope": "17O", "quadrupole_coupling_size_MHz": 2.96, "highest_NQR_line_MHz": 0.807}, "O3": {"Vzz_1e21_V_per_m2": -6.71, "asymmetry": 0.5, "isotope": "17O", "quadrupole_coupling_size_MHz": 4.16, "highest_NQR_line_MHz": 1.19}, "O4": {"Vzz_1e21_V_per_m2": -6.51, "asymmetry": 0.71, "isotope": "17O", "quadrupole_coupling_size_MHz": 4.03, "highest_NQR_line_MHz": 1.12}}}, "ground_state": {"method": "r²SCAN", "program": "dft", "energy_above_hull_meV_per_atom": 0, "magnetic_order": "none"}, "notes_on_the_results": {"notes": ["By Löwdin's projections, B's p orbital along the axis of Vzz holds 0.54 electrons, and the two across it 0.65 each on average. These counts move charge from anions to cations, so they compare only between sites with like neighbours, and to about 0.03 electron. In our tests an imbalance of under 0.2 electron followed the gradient poorly.", "Where the asymmetry is near 1, Vzz's sign and axis say little."]}, "run_times": {"this_property": ["r²SCAN single point with electric field gradients (28 atoms, 108 k-points): 8 s on 16 vCPUs (AMD EPYC).", "r²SCAN single point (28 atoms, 108 k-points): 11 s on 16 vCPUs (AMD EPYC).", "Together these used 5.1 vCPU-minutes."]}}